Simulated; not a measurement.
{"formula": "CaO", "space_group": "P6_3/mmc", "property": "refractive index and optical absorption", "method": {"name": "r²SCAN by independent particles, moved to HSE06's gap, without excitons, local fields, phonons or spin–orbit coupling", "program": "dft", "known_error": "In our tests on 54 crystals with direct gaps over 1.2 eV, it missed the refractive index measured below the gap by 3% on average, while Abbe numbers were about a quarter too high, and absorption near the edge was often only half the measured."}, "notes": ["The onsets rest on HSE06's gap, which is too narrow in such oxides, and leave out excitons, which lower a real edge and so take back some of that error: little of it in MgO, and more than all of it in cubic Li₂O.", "The remaining notes are on the crystal's structure and ground state.", "The gap in r²SCAN is typically 20 to 30% too narrow, by our tests."], "structure": {"cell": {"a": 3.358, "c": 45.159}, "sites": [["Ca", "2a", 0, 0, 0], ["Ca", "2c", "1/3", "2/3", 0.25], ["Ca", "4e", 0, 0, 0.1256], ["Ca", "4f", "1/3", "2/3", 0.0628], ["Ca", "4f", "1/3", "2/3", 0.6872], ["O", "4e", 0, 0, 0.218], ["O", "4f", "1/3", "2/3", 0.1564], ["O", "4f", "1/3", "2/3", 0.5308], ["O", "4f", "1/3", "2/3", 0.5948]], "relaxed_in": "r²SCAN", "starting_structure": "a guess, made by putting other elements into another crystal's structure, and relaxing or resizing it with learned potentials"}, "values": {"refractive_index_at_long_wavelengths": 1.83, "electronic_permittivity": 3.34, "refractive_index_at_589_nm": 1.86, "refractive_index_at_589_nm_by_polarisation": {"across c": 1.85, "along c": 1.86}, "birefringence_at_long_wavelengths": 0.003, "birefringence_at_589_nm": 0.004, "abbe_number": 42, "onset_of_direct_absorption_at_1_per_μm_eV": 5.48, "onset_above_band_gap_eV": 0.38, "onset_of_direct_absorption_at_10_per_μm_eV": 5.79, "direct_absorption_at_589_nm_per_μm": 0, "efficiency_of_an_ideal_solar_cell_0.5_μm_thick_by_direct_absorption_percent": 0.0}, "measured": ["Measured on CaO (NaCl type, Fm-3m): electronic permittivity 3.28.", "Measured on CaO (Fm-3m): electronic permittivity 3.28 (square of refractive index, labelled sodium D line).", "Measured on CaO (Fm-3m): electronic permittivity 3.28 (square of refractive index).", "Measured on CaO (cubic, Fm-3m): refractive index 1.8396 (single crystal, at 589 nm, 298 K).", "Measured on CaO (lime, cubic, Fm-3m): refractive index 1.837 (at 589 nm).", "Measured on CaO (cubic, Fm-3m): refractive index 1.837 (293 K).", "Measured on CaO (Fm-3m): refractive index 1.837 (at 600 nm).", "Measured on CaO (Fm-3m): refractive index 1.838 (free lime in clinker).", "Measured on CaO (lime, Fm-3m): refractive index 1.838 (at 589 nm)."], "ground_state": {"method": "r²SCAN", "program": "dft", "energy_above_hull_meV_per_atom": 54, "magnetic_order": "none"}, "notes_on_the_results": {"notes": ["Every transition is moved up by 1.15 eV, which makes the least direct gap 5.47 eV, as in HSE06. The band gap in HSE06 is 5.09 eV, and without phonons nothing is absorbed between the two.", "The transition across r²SCAN's least direct gap, at M, is weak: its Kane energy 2|p|²/m is 0.91 eV, as a mean over polarisations (0.00 across c and 2.7 along c). The first transition at that point whose mean Kane energy is 1 eV or more lies 0.20 eV higher.", "Some polarisation reaches 1 per μm at 5.47 eV, and at 5.66 eV all of them do, a spread of 0.19 eV. By axis, it is first reached at 5.66 eV across c and 5.47 eV along c.", "Up to 12 eV, the mean ε₂, smoothed by 0.1 eV, has peaks of 2.4 at 6.9 eV and 5.4 at 10.6 eV.", "The remaining notes are on the crystal's structure and ground state.", "The crystal's relaxation began in space group Cmcm with 32 atoms in the primitive cell, and ended within 0.03 Å of the higher symmetry of space group P6_3/mmc.", "The crystal lies 54 meV per atom above another structure of this formula, a measured one (COD 9006712) in space group Fm-3m."]}, "run_times": {"this_property": ["HSE06 single point with band energies (32 atoms, 36 k-points, bands at 3 k-points): 47 s on 32 vCPUs (AMD EPYC).", "r²SCAN single point with independent-particle optics (32 atoms, 75 k-points, 303 bands, k·p interpolation between the k-points): 70 s on 16 vCPUs (AMD EPYC).", "r²SCAN single point with independent-particle optics (32 atoms, 75 k-points, 1 k-point for the optics, 135 empty bands): 27 s on 16 vCPUs (AMD EPYC).", "Together these used 51 vCPU-minutes."]}}